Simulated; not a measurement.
{"formula": "Y2Cu2Zn", "space_group": "Immm", "property": "magnetic ground state among collinear orders", "method": {"name": "r²SCAN", "program": "dft", "known_error": "On metals with no moment on V to Ni or in an f shell in our tests, it told rightly whether a magnet has a net moment or is an antiferromagnet in 4 of 7, gave moments to 7 of 18 that have no magnetic order, and made weak magnets' moments several times too large. Its competing phases and elements may have used one too. Put on one zero, their energies agreed within 0.13 meV per atom in nine of ten, but about one magnetic run in fifty ended in another state."}, "notes": ["The moments are spins alone, and a site's is that within a sphere whose radius is about 0.4 of its atom's shortest bond.", "The polarisation is averaged over about 0.1 eV."], "caution": "Some of these results are doubtful; see the notes after them.", "structure": {"cell": {"a": 4.229, "b": 5.519, "c": 8.373}, "sites": [["Y", "4i", 0, 0, 0.2964], ["Cu", "4g", 0, 0.2719, 0], ["Zn", "2b", 0, 0.5, 0.5]], "relaxed_in": "r²SCAN", "starting_structure": "a calculated one from the Alexandria database"}, "values": {"magnetic_order": "ferromagnetic", "kind_of_order_is_decided_in_this_method": false, "net_moment_μB_per_formula_unit": 0.37, "magnetisation_T": 0.044, "site_moments_μB": {"Y": 0.07}, "spin_polarisation_at_fermi_level_percent": 27, "list_of_orders": [{"order": "parallel spins", "energy_meV_per_magnetic_atom": -2.5}, {"order": "no moments", "energy_meV_per_magnetic_atom": 0}]}, "ground_state": {"method": "r²SCAN", "program": "dft", "energy_above_hull_meV_per_atom": 23}, "notes_on_the_results": {"notes": ["By their coarse meshes of k-points, the list's energies can be several meV off.", "Learned potentials relaxed some other structures of this formula and put them higher, and DFT didn't calculate them, so one may still be lower.", "The magnetic order is undecided, since the lowest states are too close to rank with confidence. One of them has no moments, and the values are for another. DFT often gives a metal weak moments that the real one lacks, so this one's may not be real.", "This is the lowest state found from eight collinear starts. The list's distances and energies, per Y, are from rougher runs with fewer k-points, on the structure relaxed from parallel spins. With the two compared states relaxed and with the full k-points, the best other state lies 1.8 meV per Y higher."]}}